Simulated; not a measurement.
{"film": "amorphous Ta₂O₅", "gas": "H₂O", "method": "Plane-wave PAW DFT in VASP 6.6.1, at Γ, in fixed periodic cells with one neutral molecule or atom of the gas. The learned potential PET-MAD-S 1.6, with D3, proposed the sites and paths, and chose the optimiser's steps. Any structure here was then relaxed on r²SCAN+rVV10's own forces, with a cutoff of 400 eV and VASP's standard PAW datasets for most non-metals. Those settings also gave the vibrations, and leave multiple bonds such as N₂'s about 1% too long. Energies are single points at those structures, with more accurate datasets and a cutoff of 600 eV, in r²SCAN+rVV10, rev-vdW-DF2, PBE0-D3(BJ) and r²SCAN. The last lacks long-range dispersion, and any of them may prefer another site or path than the first's. Spin is assumed to be absent. Energies have no zero-point or thermal term, unless they say so.", "cells": "The film is modelled by 6 periodic cells, with no surface, which were chosen from 8 for a low energy and a wide gap. First the learned potential PET-MAD-S 1.6 quenched them from the melt at a median of about 70 K/ps, with springs to keep hot anions from pairing. r²SCAN, in an earlier build of our DFT code, then aged each by keeping whichever of over 100 local disturbances lowered it, and r²SCAN+rVV10 relaxed it to zero stress. This case tried 5 of them, with their atoms relaxed again in VASP.", "check_against_measurements": "This case has no verdict of its own. r²SCAN+rVV10's medians, with zero-point energy, were compared with measurements by marks that were set beforehand. For He, Ne, H₂, O₂, Ar and N₂ in plain, melt-quenched amorphous SiO₂ they're 0.07 eV from silica glass's heats of solution on average, and five bind too strongly. That passes the mark of 0.1 eV, but is 64% of their mean size, so it shows little more than that they're small. SiO₂ of ordinary density that was built by bond switching does the same.", "known_errors": "These are in r²SCAN+rVV10, with percentages of the values' mean size. A case's cells scatter by 0.12 eV (33%) on average, as a standard deviation, so a median of five is itself rough. In cells of 22 films, nearly all of light elements, eight k-points, relaxing at the final settings, or single points in a second code (our DFT code) each moved the value by at most 0.006 eV (under 2%) on average, as did eight copies of the cell with one molecule, in the learned potential. A harder search from another seed found a site more than 0.05 eV lower in 1 of 30 cells, by 0.38 eV (57% of that one).", "film_alone": {"atoms_in_a_cell": {"O": 75, "Ta": 30}, "density_g_per_cm3": 7.72, "median_gap_at_Γ_eV": {"r²SCAN+rVV10": 3.7, "rev-vdW-DF2": 3.28, "PBE0-D3(BJ)": 5.52, "r²SCAN": 3.71}}, "definitions": "A cell's energy of solution is that of moving one molecule or atom from the vacuum to the lowest site found in that cell, and is negative where it binds. The gas has to stay whole, with no new covalent bond, though it may bind to a metal's ion, and H₂O, NH₃, HF and H₂ to any cation. The potential relaxed it from dozens of starts in each cell, and r²SCAN+rVV10 from the lowest few of those. A real film also has rare sites that cells so small lack, which could hold the first of a gas more tightly. The gas's vibrations are harmonic, with the film held. One whose force constant is negative or under 0.05 eV/Å² is listed as soft, and is raised to that wherever it's used. The film's strain energy is that of its atoms as they stand, with the gas taken away, minus the relaxed film's. Two of the film's atoms count as bonded up to 0.33 Å beyond their covalent radii's sum, but not a metal to a metal, Si or Ge, nor two cations that only share an edge. A bond is listed as broken or made only if their distance also changes by more than 0.5 Å.", "cells_with_a_value": 5, "doubts": ["Some of these results are doubtful; see the notes after them."], "free_gas_in_r²SCAN+rVV10": {"bonds_Å": [0.964, 0.965], "wavenumbers_per_cm": [1610, 3790, 3910]}, "median_energy_of_solution_eV": {"r²SCAN+rVV10": -1.11, "rev-vdW-DF2": -0.97, "PBE0-D3(BJ)": -0.9, "r²SCAN": -0.82}, "methods_with_dispersion_agree": {"on_the_sign": true, "spread_eV": 0.21, "as_a_percent_of_r²SCAN+rVV10's": 19}, "r²SCAN+rVV10's_median_with_the_gas's_zero-point_energy_eV": -0.98, "by_cell": {"cell 1": {"energy_above_the_free_gas_eV": {"r²SCAN+rVV10": -0.97, "rev-vdW-DF2": -0.75, "PBE0-D3(BJ)": -0.83, "r²SCAN": -0.69}, "r²SCAN+rVV10": {"zero-point_energy_above_the_free_gas's_eV": 0.11, "gas's_wavenumbers_per_cm": [190, 210, 340, 390, 520, 560, 1580, 3530, 3730], "gas's_bonds_Å": [0.971, 0.979], "nearest_contacts_Å": "H···O 1.88, O···Ta 2.24, H···O 2.31, H···O 2.36, O···O 2.55, H···O 2.58", "gas's_Bader_charge": 0.05, "from_its_centre_to_the_untouched_film's_nearest_atom_Å": 2.45, "film's_largest_move_Å": "Ta 0.21", "film's_strain_energy_eV": 0.6, "film's_bonds_changed": "none", "gas's_atoms_from_its_centre_Å": "O -0.05 -0.03 -0.02; H 0.23 0.05 0.91; H 0.63 0.40 -0.56", "film's_atoms_within_4_Å_of_that_centre": "Ta -1.84 -0.96 -1.01; O -0.27 -2.19 -1.36; O -1.40 0.41 -2.19; O 1.11 0.94 2.32; O -0.65 2.52 0.94; O -1.67 0.41 2.19; O -1.76 -2.12 0.59; O 1.92 2.31 -0.06; O 0.26 2.43 -2.11; O -3.29 -0.03 -0.01; O 0.60 -2.93 1.66; Ta 0.21 3.43 -0.41; Ta -0.46 1.97 2.84; Ta -0.49 -3.50 0.26; O 2.53 -1.51 2.22; O 3.65 -0.87 -0.49; O 2.35 -1.83 -2.42; Ta -0.63 1.61 -3.57"}}, "cell 2": {"energy_above_the_free_gas_eV": {"r²SCAN+rVV10": -0.84, "rev-vdW-DF2": -0.64, "PBE0-D3(BJ)": -0.66, "r²SCAN": -0.54}, "r²SCAN+rVV10": {"zero-point_energy_above_the_free_gas's_eV": 0.13, "gas's_wavenumbers_per_cm": [240, 260, 350, 460, 710, 730, 1580, 3510, 3580], "gas's_bonds_Å": [0.98, 0.982], "nearest_contacts_Å": "H···O 2.04, H···O 2.04, H···O 2.25, O···Ta 2.33, H···O 2.42, H···O 2.44", "gas's_Bader_charge": 0.05, "from_its_centre_to_the_untouched_film's_nearest_atom_Å": 2.19, "film's_largest_move_Å": "O 0.44", "film's_strain_energy_eV": 0.62, "film's_bonds_changed": "none", "gas's_atoms_from_its_centre_Å": "O 0.06 0.02 0.00; H -0.46 -0.26 0.78; H -0.53 -0.03 -0.78", "film's_atoms_within_4_Å_of_that_centre": "Ta 0.89 2.20 0.10; O -1.22 2.17 0.01; O 2.04 1.05 1.27; O 0.95 -1.65 1.83; O 1.82 1.40 -1.38; O -0.45 -2.59 -0.84; O 0.89 -0.80 -2.58; O -1.69 0.40 2.26; O -1.18 1.08 -2.37; Ta 2.64 -0.69 1.08; O 2.47 -2.02 -0.36; O 0.24 2.55 1.97; Ta 1.15 -2.47 -1.81; Ta -1.83 2.33 1.86; O -1.69 -1.52 -2.83; O -3.22 -1.83 -0.51; Ta -1.67 2.82 -1.93; O 0.11 3.61 -1.28; Ta -0.71 -0.28 -3.79"}}, "cell 3": {"energy_above_the_free_gas_eV": {"r²SCAN+rVV10": -1.22, "rev-vdW-DF2": -0.97, "PBE0-D3(BJ)": -1.12, "r²SCAN": -0.95}, "r²SCAN+rVV10": {"zero-point_energy_above_the_free_gas's_eV": 0.13, "gas's_wavenumbers_per_cm": [190, 270, 480, 560, 730, 880, 1580, 3280, 3390], "gas's_bonds_Å": [0.983, 0.991], "nearest_contacts_Å": "H···O 1.75, H···O 1.76, O···Ta 2.17, H···O 2.41, H···O 2.46, H···O 2.56", "gas's_Bader_charge": 0.03, "from_its_centre_to_the_untouched_film's_nearest_atom_Å": 2.3, "film's_largest_move_Å": "O 0.37", "film's_strain_energy_eV": 0.57, "film's_bonds_changed": "none", "gas's_atoms_from_its_centre_Å": "O -0.01 0.05 0.04; H 0.24 0.15 -0.91; H -0.02 -0.90 0.33", "film's_atoms_within_4_Å_of_that_centre": "Ta 0.18 1.70 1.42; O -0.22 2.60 -0.33; O 0.16 -2.14 1.55; O -1.60 1.28 1.69; O 0.69 0.14 -2.61; O 2.06 -1.42 -1.01; O 1.01 0.41 2.56; O -0.69 -2.21 -1.64; O 1.95 2.14 0.56; Ta 0.90 -1.73 -2.60; Ta 1.31 -1.37 3.01; O -3.18 -1.62 -0.55; Ta 3.30 -1.82 0.27; O 3.76 0.06 0.55; O 1.82 2.45 -2.28; O -0.91 2.27 -2.95; Ta 1.50 3.53 -0.87; Ta -2.51 -2.14 -2.20; O -2.39 -0.46 -3.14"}}, "cell 4": {"energy_above_the_free_gas_eV": {"r²SCAN+rVV10": -1.32, "rev-vdW-DF2": -1.05, "PBE0-D3(BJ)": -1.26, "r²SCAN": -1.09}, "r²SCAN+rVV10": {"zero-point_energy_above_the_free_gas's_eV": 0.1, "gas's_wavenumbers_per_cm": [200, 320, 500, 570, 820, 980, 1570, 2630, 3270], "gas's_bonds_Å": [0.988, 1.023], "nearest_contacts_Å": "H···O 1.52, H···O 1.64, O···Ta 2.10, O···O 2.46, O···O 2.68, H···O 2.85", "gas's_Bader_charge": 0.05, "from_its_centre_to_the_untouched_film's_nearest_atom_Å": 2.08, "film's_largest_move_Å": "O 0.58", "film's_strain_energy_eV": 0.89, "film's_bonds_changed": "none", "gas's_atoms_from_its_centre_Å": "O 0.02 0.06 0.02; H 0.03 -0.21 -0.93; H -0.33 -0.67 0.65", "film's_atoms_within_4_Å_of_that_centre": "Ta -0.03 2.02 0.76; O -1.15 -1.40 1.69; O 1.08 0.98 2.04; O 0.63 -0.70 -2.38; O -1.28 2.31 -0.64; O -2.58 1.01 1.15; O 1.33 3.10 0.20; O -0.52 -3.28 -1.24; Ta -2.96 -0.63 1.96; O 1.27 2.21 -2.59; Ta 0.12 -2.48 -2.75; O -0.92 2.94 2.11; Ta 2.05 0.56 -3.11; O 3.39 -0.02 -1.99; Ta -3.16 2.35 -0.21"}}, "cell 5": {"energy_above_the_free_gas_eV": {"r²SCAN+rVV10": -1.11, "rev-vdW-DF2": -0.99, "PBE0-D3(BJ)": -0.9, "r²SCAN": -0.82}, "r²SCAN+rVV10": {"zero-point_energy_above_the_free_gas's_eV": 0.13, "gas's_wavenumbers_per_cm": [220, 360, 410, 650, 840, 990, 1580, 2860, 3440], "gas's_bonds_Å": [0.984, 1.011], "nearest_contacts_Å": "H···O 1.55, H···O 1.83, O···Ta 2.18, H···O 2.51, H···O 2.52, O···O 2.53", "gas's_Bader_charge": 0.05, "from_its_centre_to_the_untouched_film's_nearest_atom_Å": 1.84, "film's_largest_move_Å": "O 0.80", "film's_strain_energy_eV": 0.93, "film's_bonds_changed": {"made": {"Ta–O": 1}}, "gas's_atoms_from_its_centre_Å": "O -0.04 0.05 0.01; H 0.90 0.13 -0.35; H -0.22 -0.88 0.27", "film's_atoms_within_4_Å_of_that_centre": "Ta -1.45 1.08 -1.30; O 2.14 0.73 -1.06; O -0.21 2.46 -0.75; O -1.48 -0.98 -1.90; O -2.61 0.08 0.02; O -1.18 -2.42 0.51; O 0.12 1.13 -2.72; O 2.75 -0.16 1.44; O 1.19 -2.47 1.62; Ta -2.72 -1.86 -0.44; Ta 1.52 2.38 -1.97; O 0.89 1.36 3.07; O 2.12 2.95 -0.02; Ta 3.38 1.36 0.30; O 0.79 -1.57 -3.35; O -2.95 2.29 -0.73; O 3.08 -2.25 -0.35"}}}, "notes_on_the_results": {"doubts": ["The gas broke up or bonded to the film in 102 of the learned potential's 1092 relaxations to a site. Those runs are left out. Many starts force it into tight places, so that share isn't a likelihood. Such a reaction could hold it more tightly, or carry it through in another form."]}, "run_times": ["r²SCAN+rVV10 relaxation and vibrations of the free gas, in VASP (3 atoms): 507 s on 16 vCPUs (Intel Xeon).", "single points in r²SCAN+rVV10, then rev-vdW-DF2, then r²SCAN, then PBE0-D3(BJ), in VASP, 16 runs (3 to 108 atoms): 158 to 5,010 s each on 16 vCPUs (AMD EPYC, Intel Xeon).", "r²SCAN+rVV10 relaxation of the film alone, in VASP, 13 runs (105 atoms): 457 to 1,567 s each on 16 vCPUs (AMD EPYC, Intel Xeon).", "the search for sites and paths with the learned potential PET-MAD-S 1.6, 5 runs (108 atoms): 8,692 to 11,039 s each on 16 vCPUs (AMD EPYC, Intel Xeon).", "r²SCAN+rVV10 relaxation of the gas at a site, in VASP, 19 runs (108 atoms): 331 to 1,130 s each on 16 vCPUs (AMD EPYC, Intel Xeon).", "r²SCAN+rVV10 search for the saddle at a top, in VASP, 39 runs (108 atoms): 417 to 7,951 s each on 16 vCPUs (AMD EPYC, Intel Xeon).", "r²SCAN+rVV10 relaxations from both sides of the highest top, in VASP, 5 runs (108 atoms): 1,712 to 3,922 s each on 16 vCPUs (AMD EPYC, Intel Xeon).", "single points in r²SCAN+rVV10, in VASP, 10 runs (105 atoms): 272 to 750 s each on 16 vCPUs (AMD EPYC, Intel Xeon).", "r²SCAN+rVV10 vibrations of the gas in the held film, in VASP, 10 runs (108 atoms): 1,156 to 2,666 s each on 16 vCPUs (AMD EPYC, Intel Xeon)."]}